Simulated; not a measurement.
{"material": "amorphous ZnSnO₃", "defect": "Sn vacancy", "method": "These results are calculated by density functional theory, in the hybrid HSE06 unless a key names another functional. The film is modelled by 6 periodic cells, with no surface, which were chosen from 8 for a low energy and a wide gap. First the learned potential PET-MAD-S 1.6 quenched them from the melt at about 60 K/ps, with springs to keep hot anions from pairing. r²SCAN then aged each by keeping whichever of over 100 local disturbances lowered it, and r²SCAN+rVV10 relaxed it to zero stress. Plain r²SCAN then relaxed its atoms once more. Each site is a random Sn atom of a cell. The film only relaxes about the defect, and isn't melted or annealed with it. The search can move the defect by a bond or more, and to another place at each charge. Our plane-wave PAW DFT code relaxed each charge at fixed volume and spin, first in r²SCAN (500 eV) from distorted starts and from the neighbouring charges' structures, and then in HSE06 (450 eV) from the best of those, at the k-point (¼, ¼, ¼), with Γ too for the band edges. Spin–orbit coupling and zero-point motion are left out. Charged cells have Kumagai and Oba's correction, and vertical levels that of Gake et al., both in our own code, with the film's dielectric constants from perturbation theory in r²SCAN, at Γ in one to three of its cells.", "known_error": "In our tests, mostly on vacancies, H and main-group guests in oxides and nitrides, a site's thermodynamic level in HSE06 moved by 0.05 eV in VASP at the same structures (root mean square), by 0.2 in a cell four times as large, and by 0.2 with 60% more starts, which moved a mean of six sites by 0.1. Most hardly moved, and a few by 1 eV or more. Those starts moved HSE06's vertical levels by 0.4 eV, and formation energies in both HSE06 and r²SCAN by 0.2, apart from two sites in Si₃N₄. Where we compared them, HSE06's gaps of such cells lay from about 1.5 eV under measured ones (SiO₂ and AlN) to about 1 over (Nb₂O₅), so whether a level near an edge is in a real film's gap isn't settled.", "check_against_measurements": "In HSE06, eleven vertical levels in amorphous oxides were 0.9 eV from measured absorption, photoemission and detrapping energies (root mean square), which misses our bar of 0.6, though an absorption also has the attraction that these leave out. The error in a change was 1.2 eV, against 2.1 for predicting none. HSE06's thermodynamic levels in two silicate glasses failed against redox potentials in melts: under 80% of pairs were in order, and changes were worse than predicting none. A melt compensates each charge and these cells don't, and the errors follow the defect's charge, by about 1 eV for each unit.", "definitions": "A level is the Fermi level at which two relaxed charges are equal in energy, whatever barrier lies between them. A vertical level keeps the atoms of its first charge, and has no attraction between electron and hole. Each method's edges are its own highest filled and lowest empty levels of the same cell with nothing added. They can be tail states, and they and the film's own traps can lie on the miscoordinated atoms that a fast quench leaves. U is the level at which a charge gains an electron less that at which it loses one. It is given only at sites where every carrier is on or beside the defect, so its mean needn't be the difference of the mean levels. A carrier counts as spread if under about half of it lies in a sphere of 15 atoms' volume. So small a cell can't hold a shallow, hydrogen-like state. A state with no unpaired electron is spin-restricted. Each method has its own state of each charge, which is the lowest that it found, except that one with a spread carrier has to be 0.7 eV lower to count, and one with a carrier trapped elsewhere 0.5 eV. Charges that weren't tried can be lower, as the film itself can trap further carriers. A bond is any contact within 0.45 Å of the covalent radii's sum that no third atom bridges at over 80°. Formation energies have the Fermi level at the method's own valence edge, and exchange atoms with grey Sn. They leave out what the glass itself gained, where undoing the defect shows a gain.", "charges_tried": ["−2", "−3", "−4"], "sites": 6, "levels": [{"charges": "−2/−3", "above_valence_edge_in_hse06_ev": {"mean": 2.14, "standard_deviation": 0.3, "sites": 6}, "below_conduction_edge_in_hse06_ev": {"mean": 0.36, "standard_deviation": 0.23, "sites": 6}, "above_valence_edge_by_site_in_hse06_ev": [1.59, 2.24, 2.13, 2.31, 2.14, 2.46], "above_valence_edge_in_r2scan_ev": {"mean": 0.93, "standard_deviation": 0.27, "sites": 6}}, {"charges": "−3/−4", "above_valence_edge_in_hse06_ev": {"mean": 1.67, "standard_deviation": 0.34, "sites": 6}, "below_conduction_edge_in_hse06_ev": {"mean": 0.83, "standard_deviation": 0.34, "sites": 6}, "above_valence_edge_by_site_in_hse06_ev": [1.75, 2.01, 1.59, 2.02, 1.13, 1.53], "above_valence_edge_in_r2scan_ev": {"mean": 0.82, "standard_deviation": 0.37, "sites": 6}}, {"charges": "−2/−4", "above_valence_edge_in_hse06_ev": {"mean": 1.91, "standard_deviation": 0.23, "sites": 6}, "below_conduction_edge_in_hse06_ev": {"mean": 0.6, "standard_deviation": 0.19, "sites": 6}, "above_valence_edge_by_site_in_hse06_ev": [1.67, 2.12, 1.86, 2.17, 1.63, 1.99], "above_valence_edge_in_r2scan_ev": {"mean": 0.87, "standard_deviation": 0.26, "sites": 6}}], "vertical_levels": [{"from_charge": "−3", "to_charge": "−4", "above_valence_edge_in_hse06_ev": {"mean": 3.25, "standard_deviation": 0.51, "sites": 6}, "below_conduction_edge_in_hse06_ev": {"mean": -0.74, "standard_deviation": 0.53, "sites": 6}, "above_valence_edge_by_site_in_hse06_ev": [3.54, 3.99, 3.11, 3.42, 2.55, 2.86], "notes_on_hse06": ["At all 6 sites it lies within the conduction band."]}, {"from_charge": "−4", "to_charge": "−3", "above_valence_edge_in_hse06_ev": {"mean": 0.82, "standard_deviation": 0.24, "sites": 3}, "below_conduction_edge_in_hse06_ev": {"mean": 1.69, "standard_deviation": 0.25, "sites": 3}, "above_valence_edge_by_site_in_hse06_ev": [null, 0.83, 0.57, 1.05, null, null], "notes_on_hse06": ["At 3 of the 6 sites there is no value, as a carrier lay away from the defect, the orbital nearest the gap wasn't the defect's, the changed state wasn't found on it, or a calculation failed. The mean leaves such sites out."]}], "u_by_charge_in_hse06_ev": {"−3": {"mean": -0.47, "standard_deviation": 0.44, "sites": 6}}, "states_in_hse06": [{"charge": "−2", "sites_by_where_its_carriers_lie": {"on or beside the defect": 6}, "sites_where_it_is_the_lowest_of_the_charges_tried_somewhere_in_the_gap": 6, "sites_by_unpaired_electrons": {"0": 6}, "sites_with_a_new_bond_between_anions": {"O–O": 6}, "formation_energy_in_r2scan_ev": {"mean": 8.77, "standard_deviation": 0.41, "sites": 6}}, {"charge": "−3", "sites_by_where_its_carriers_lie": {"on or beside the defect": 6}, "sites_where_it_is_the_lowest_of_the_charges_tried_somewhere_in_the_gap": 1, "sites_by_unpaired_electrons": {"1": 6}, "sites_by_element_with_most_spin": {"O": 6}, "formation_energy_in_r2scan_ev": {"mean": 9.7, "standard_deviation": 0.38, "sites": 6}}, {"charge": "−4", "sites_where_it_is_the_lowest_of_the_charges_tried_somewhere_in_the_gap": 6, "sites_by_unpaired_electrons": {"0": 6}, "formation_energy_in_r2scan_ev": {"mean": 10.52, "standard_deviation": 0.64, "sites": 6}}], "film": {"cells": 6, "atoms_in_a_cell": {"O": 63, "Sn": 21, "Zn": 21}, "atoms_of_all_its_cells_by_number_of_bonds_in_r2scan": {"O": {"2": 3, "3": 251, "4": 124}, "Sn": {"4": 1, "5": 35, "6": 90}, "Zn": {"3": 5, "4": 87, "5": 31, "6": 3}}, "density_in_r2scan_rvv10_g_per_cm3": 6.31, "static_dielectric_constant_in_r2scan": 15.21, "electronic_dielectric_constant_in_r2scan": 4.31, "gap_in_hse06_ev": 2.5, "gap_in_r2scan_ev": 1.29, "cells_found_to_trap_one_hole_stably_with_nothing_added_in_hse06": "6 of 6", "level_of_that_hole_above_valence_edge_in_hse06_ev": {"mean": 0.72, "standard_deviation": 0.16, "sites": 6}, "cells_found_to_trap_one_electron_stably_with_nothing_added_in_hse06": "0 of 6"}, "run_times": ["a batch of r²SCAN relaxations in our DFT code, 121 runs (104 to 105 atoms): 14 to 1,109 s each on 16 vCPUs (AMD EPYC).", "a batch of r²SCAN single points in our DFT code, 6 runs (105 atoms): 11 to 14 s each on 16 vCPUs (AMD EPYC).", "a batch of HSE06 relaxations in our DFT code, 43 runs (104 to 105 atoms): 92 to 2,570 s each on 16 vCPUs (AMD EPYC).", "a batch of HSE06 single points in our DFT code, 12 runs (104 to 105 atoms): 33 to 861 s each on 16 vCPUs (AMD EPYC)."]}